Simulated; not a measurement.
{"property": "the formation energy and dipole of a step, from a vicinal face", "crystal": "bcc W", "terrace": "(110)", "step": "the step along [1-11]", "vicinal_face": "(3 2 -1)", "PBEsol_sizes_ang": {"terraces' width": 6.44, "step's period": 2.73, "step's height": 2.23}, "series": ["The step along [1-11] on W(110), by the terraces' width", "The step along [1-11] between (110) terraces, on the (3 2 -1) faces of bcc crystals, by the crystal"], "method": "Plane-wave PAW DFT in VASP 6.6.1, in r²SCAN+rVV10, PBEsol, RPBE and LDA, with the dataset W_sv (made for PBE), a cutoff of 400 eV and 0.3 eV of first-order Methfessel–Paxton smearing, from which the energies are extrapolated to none. In rVV10, b is 11.95. PBEsol relaxed the atoms, keeping their symmetry, until no force passed 0.007 eV/Å, with rough real-space projectors and 38 k-points in the whole zone. Each method's energy is a single point on that structure, stretched to the method's own bulk lattice, on 203 k-points in PBEsol and as dense a mesh in the others. Each slab's energy includes a small correction for the truncation of its Ewald sum. The runs have no spin. There is no spin–orbit, zero-point or thermal term. No reconstruction was tried, though some real faces and edges have one.", "definitions": "A vicinal face is a regular staircase of terraces and steps, each one layer high. The step's energy is the face's energy less that of its terraces, for each period or length of step, so it includes the steps' interaction at this spacing. The terraces' part is read from a straight line through the energies of relaxed flat slabs of 4 to 12 layers, whose single points have 1505 k-points, at as many W atoms for the area projected on the terrace. That fit, and the mean that gives the terrace's work function, weight the thicker slabs more. The dipole is the fall in the work function from the flat terrace's, times the face's area for each period of step and the vacuum's permittivity, and is positive with its positive end outward. Each slab was cut from the bulk crystal with a centre of inversion, so that its two faces are alike, and no atom is held. Lengths are in Å, and atoms are listed from the outermost in. Neighbours are those within 3.28 Å as cut. An atom's move and the mean change in its distances to them are from the slab as cut. Its d centre is the mean energy of its filled d states, relative to the Fermi level.", "known_errors": "This method missed our check against 13 measured step energies, some of which are free energies at high temperature. r²SCAN+rVV10's median error was 17% (PBEsol 11%, LDA 14%, RPBE 41%), within our mark of 20%, but only 61% of clearly different pairs came in the right order, where we asked for 80%. Its eight values on Cu, Ag, Pt and Pb were all within 20%, and two on TiN(100) within 31%. On Nb(110) it was five times the measured value, whose surface probably held oxygen. Its dipoles were 28% under the measured one on Cu(111), and 76% under on Pt(111). In PBEsol tests, steps' energies on Cu(111), Cu(100), Ru(0001), Mo(110) and Ir(111) stayed within ±1.5% in slabs 16 to 24 Å thick. Al's were up to 17% higher at 18 Å than at 24 Å with a denser k-mesh and wider smearing, and their dipoles were up to 3.5 times as large, or of the other sign. From 24 to 36 Å, four of Al's then stayed within ±3%, though their dipoles still moved by 10 to 28%. One on Ir(110) varied by ±9% from 18 to 30 Å, one on Pb(100) by ±10% from 18 to 24 Å, and one on Pb(111) by ±13% from 18 to 36 Å. On wide terraces of Cu and Ag, a k-mesh 1.7 times as dense each way moved them by 1 to 3%. Relaxing in each method moved those on Cu, Ru, Mo and TiN(100) by at most 0.5%. None of 13 steps found a lower structure when shaken in a cell twice as long.", "step_energy_meV_per_period": {"r²SCAN+rVV10": 595, "PBEsol": 563, "RPBE": 490, "LDA": 561}, "step_energy_meV_per_ang": {"r²SCAN+rVV10": 216.9, "PBEsol": 205.8, "RPBE": 177.0, "LDA": 206.2}, "agreement": "The methods agree on its sign, and their range is 19% of their mean.", "changes_in_PBEsol's_energy_per_period_in_numerical_checks": {"a slab about 13 Å thick in place of 18": "+27 meV (5%)", "a k-mesh about 1.25 times as coarse each way": "+0 meV (0%)", "the two flat slabs of the nearest thicknesses in place of the line through all": "-1 meV (0%)"}, "trial_with_spin": "In r²SCAN+rVV10, on the relaxation's k-mesh and begun with 1 μB on each transition-metal atom, the thinner slab kept no moment over 0.05 μB.", "vicinal_face's_surface_energy_J_per_m2": {"r²SCAN+rVV10": 4.16, "PBEsol": 3.861, "RPBE": 3.34, "LDA": 3.918}, "vicinal_face's_work_function_eV": {"r²SCAN+rVV10": 4.54, "PBEsol": 4.52, "RPBE": 4.28, "LDA": 4.71}, "step_dipole_debye_per_period": {"r²SCAN+rVV10": 0.211, "PBEsol": 0.186, "RPBE": 0.19, "LDA": 0.174}, "change_in_PBEsol's_dipole_on_the_thinner_slab": "+0.001 debye (0%)", "in_PBEsol": {"missing_neighbours_per_period_beyond_the_terraces'": 2.0, "estimate_from_the_terrace's_energy_and_square_roots_of_neighbour_counts_meV_per_period": 873, "fall_in_the_step's_energy_by_relaxation_meV_per_period": 202, "slab": {"face": "(3 2 -1)", "atoms": {"W": 20}, "thickness_in_the_terrace's_layers": 8.0, "cell_ang": [[2.734, 0.0, 0.0], [0.911, 6.819, 0.0], [0.0, 0.0, 28.0]], "upper_face's_atoms_that_lack_neighbours": ["W at 0.52 2.64 21.83; 8 neighbours; moved by +0.07 -0.04 -0.18; bonds -2.6%; d centre -2.22 eV", "W at 2.32 0.24 21.08; 10 neighbours; moved by +0.05 +0.00 -0.09; bonds -1.7%; d centre -2.48 eV", "W at 2.25 4.64 20.37; 12 neighbours; moved by -0.02 +0.02 +0.04; bonds -0.5%; d centre -2.65 eV"]}}, "terrace's_surface_energy_J_per_m2": {"r²SCAN+rVV10": 3.865, "PBEsol": 3.574, "RPBE": 3.1, "LDA": 3.631}, "terrace's_work_function_eV": {"r²SCAN+rVV10": 4.97, "PBEsol": 4.9, "RPBE": 4.66, "LDA": 5.06}, "bulk_lattices_ang": {"r²SCAN+rVV10": {"a": 3.168}, "PBEsol": {"a": 3.156}, "RPBE": {"a": 3.198}, "LDA": {"a": 3.142}}, "run_times": ["r²SCAN+rVV10 fit of a bulk lattice, in VASP (1 atoms): 93 s on 16 vCPUs (AMD EPYC).", "PBEsol fit of a bulk lattice, in VASP (1 atoms): 35 s on 16 vCPUs (AMD EPYC).", "RPBE fit of a bulk lattice, in VASP (1 atoms): 32 s on 16 vCPUs (AMD EPYC).", "LDA fit of a bulk lattice, in VASP (1 atoms): 31 s on 16 vCPUs (AMD EPYC).", "PBEsol relaxation of a slab, in VASP, 11 runs (4 to 20 atoms): 113 to 1,343 s each on 16 vCPUs (AMD EPYC, Intel Xeon).", "r²SCAN+rVV10 single point of a slab, in VASP, 11 runs (4 to 20 atoms): 300 to 4,103 s each on 16 vCPUs (AMD EPYC, Intel Xeon).", "PBEsol single point of a slab, in VASP, 12 runs (4 to 20 atoms): 134 to 1,195 s each on 16 vCPUs (AMD EPYC, Intel Xeon).", "RPBE single point of a slab, in VASP, 10 runs (4 to 20 atoms): 177 to 1,375 s each on 16 vCPUs (AMD EPYC, Intel Xeon).", "LDA single point of a slab, in VASP, 10 runs (4 to 20 atoms): 132 to 1,702 s each on 16 vCPUs (AMD EPYC, Intel Xeon)."]}